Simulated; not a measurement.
{"formula": "Li4InTaO6", "space_group": "C2", "property": "effective masses", "method": {"name": "r²SCAN without spin–orbit coupling or phonons, as the bare bands' conductivity masses, averaged over each edge's carriers at 300 K", "program": "The DFT code and BoltzTraP2 26.3.1", "known_error": "In our tests against HSE06 with spin–orbit coupling, r²SCAN's mean masses were 8% off for the electrons of 12 semiconductors and 13% off for the holes of nine, which were mostly too light."}, "notes": ["A carrier's mass is the harmonic mean over directions.", "The distance to the next band is the least at one k-point, among the states within 0.1 eV of the edge.", "Coordinates of k are in the reciprocal axes of the conventional cell.", "The remaining notes are on the crystal's structure and ground state.", "In a wide-gap oxide of Ti, V, Nb, Ta, Mo or W, the gap in r²SCAN is typically 0 to 15% below the measured edge of absorption, by our tests."], "caution": "Some of these results are doubtful; see the notes after them.", "structure": {"cell": {"a": 5.314, "b": 9.182, "c": 5.205, "beta": 110.08}, "sites": [["Li", "2a", 0, 0, 0], ["Li", "2a", 0, 0.3103, 0], ["Li", "2a", 0, 0.6444, 0], ["Li", "2b", 0, 0.1534, 0.5], ["In", "2b", 0, 0.8212, 0.5], ["Ta", "2b", 0, 0.4864, 0.5], ["O", "4c", 0.2318, 0.4878, 0.2692], ["O", "4c", 0.2292, 0.6441, 0.7399], ["O", "4c", 0.235, 0.3357, 0.737]], "relaxed_in": "r²SCAN", "starting_structure": "a calculated one from the Open Quantum Materials Database"}, "values": {"electron_mass_mₑ": 1.0, "electron_masses_by_direction_mₑ": {"at 6° from a": 0.7, "along b": 0.74, "at 6° from the normal to the ab plane": 4.9}, "electron_density_of_states_mass_mₑ": 1.3, "effective_density_of_conduction_states_at_300_K_per_cm3": 3.6e+19, "conduction_bottom_at": "zone-boundary point k = (0, 0, 0.5)", "distance_to_the_next_conduction_band_eV": 0.78, "hole_mass_mₑ": 2.4, "hole_masses_by_direction_mₑ": {"at 14° from the normal to the ab plane": 1.9, "along b": 2.5, "at 14° from a": 3.2}, "hole_density_of_states_mass_mₑ": 5.4, "effective_density_of_valence_states_at_300_K_per_cm3": 3.1e+20, "valence_top_at": "near k = (0.43, 0, −0.61)", "distance_to_the_next_valence_band_eV": 0.01}, "ground_state": {"method": "r²SCAN", "program": "dft", "energy_above_hull_meV_per_atom": 47, "magnetic_order": "none"}, "notes_on_the_results": {"notes": ["HSE06 puts the valence top at zone-boundary point k = (0, 1, 0), so the holes' masses may differ from these."]}, "run_times": {"this_property": ["r²SCAN single point with band energies, 5 runs (12 atoms, 100 k-points): from 12 s to 21 s (both of those: bands at 320 k-points) on 16 vCPUs (Intel Xeon), summing to 75 s.", "r²SCAN single point with band energies (12 atoms, 100 k-points, bands at 1 k-point): 12 s on 4 vCPUs (Intel Xeon).", "BoltzTraP2, band interpolation and Boltzmann transport (12 atoms, 6 bands, 659 irreducible k-points): 14 s on 4 vCPUs (AMD EPYC).", "Together these used 22 vCPU-minutes."]}}